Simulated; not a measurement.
{"series": "Selective deposition: NiCp₂ [bis(cyclopentadienyl)nickel], after aniline, on two surfaces. The first is each member in turn, and the second is amorphous SiO₂ with 4.1 OH per nm²", "what_changes": "the first surface", "about": "These values are gathered from the members' own records, and the series may have further members that aren't given here. A pair of members is compared in the methods that have both. The methods disagree on it if two put it in opposite orders, each by more than any stated margin, and it's otherwise too close to tell if one is within that margin. Signs are counted likewise. A percentage is null where the mean size is within the margin. Agreement between methods doesn't show that they're right.", "quantities": [{"quantity": "the inhibitor's binding energy on the first clean surface less that on the second, in eV, which is negative where the first binds it more strongly", "methods_and_checks": ["Plane-wave PAW DFT, on periodic slabs. Learned potentials quenched any glass and proposed the poses and paths, and r²SCAN+rVV10 refined the lowest, so it gives the structures, bond lengths and charges. The other functionals' energies are single points on those structures, with hybrids only where the slab has a gap. A lower pose or path may exist, and only a few sorts of first reaction were searched. This method's transition states missed our check against measurements: r²SCAN+rVV10 put 18 of 19, mostly of small molecules on silicon and metals, lower against the gas than experiments do, and was off by 0.38 eV on average (76% of their mean size, or 3.7 decades in a rate at 250 °C), and rev-vdW-DF2 by 0.30 eV (59%). A second check judged r²SCAN+rVV10's mean errors by pass marks that we fixed beforehand. Its measurements are mostly of small molecules, and its desorptions mostly of weakly bound ones, near 200 K. The 55 free-energy barriers to desorption from metals were 22% off, mostly too high, which passes, but is no better than guessing one value for all (rev-vdW-DF2 was 30% off, mostly too low, and misses). Without Au and Ag r²SCAN+rVV10's error is 32%, which would miss. The 31 on bare oxides and graphite were 18% off, which passes (rev-vdW-DF2 was 29% off, and misses). The 20 prefactors of desorption were 1.5 decades off, mostly too high, which only just passes, but is no better than guessing one value for all. The 16 free-energy barriers to a first reaction on metals were 26% off, mostly too low, which misses (rev-vdW-DF2 was 26% off, mostly too low, and misses). The 14 free-energy barriers to a layer's decomposition on metals were 51% off, mostly too high, which misses, and is no better than guessing one value for all (rev-vdW-DF2 was 50% off, and misses). The worst was four times too high, in a perfect layer that left its fragments no free site, and 3 more layers gave no value. The 10 chances that a precursor reacts at a collision were 4.2 decades off, too high in 8, which misses, and is no better than guessing one value for all (rev-vdW-DF2 was 4.0 decades off, too high in 8, and misses). About half of those references are our estimates from the dose that saturates a face, whereas the calculation is for its best site. The 12 chances that H₂ or CH₄ reacts at a collision with a metal were 1.6 decades off, too high in 12, which passes (rev-vdW-DF2 was 1.0 decades off, too high in 10, and passes). The 43 full layers' densities were 27% off, which misses. On metals the outcome was right for 42 of 43 molecules that react on heating, and 18 of 27 that leave whole, which misses. Another 5 of its slowest cases hadn't ended. No rate was checked for a precursor of Mo, Ru or Hf, on a native oxide, or for any precursor on a layer. These are calculated steps on ideal slabs, and no forecast of whether or where a film grows, even where the methods agree. A rule that we built on such steps called 22 of 50 published cases of selective deposition rightly (44%), where always saying “no selectivity” gets 25."], "members": [{"member": "bare Cu(111)", "r²SCAN+rVV10": -0.05, "rev-vdW-DF2": 0.17, "optB88-vdW": 0.34}, {"member": "bare Ru(0001)", "r²SCAN+rVV10": -2.34, "rev-vdW-DF2": -2.0, "optB88-vdW": -1.44}, {"member": "bare TiN(100)", "r²SCAN+rVV10": -0.22, "rev-vdW-DF2": -0.13, "optB88-vdW": -0.01}], "agreement": {"margin": 0.05, "all methods": {"on_each_member's_sign": {"agree": 1, "disagree": 0, "too_close_to_tell": 2}, "on_each_pair's_order": {"agree": 3, "disagree": 0}}, "rev-vdW-DF2 against r²SCAN+rVV10": {"on_each_member's_sign": {"agree": 2, "disagree": 0, "too_close_to_tell": 1}, "on_each_pair's_order": {"agree": 3, "disagree": 0}, "mean_difference": 0.217, "mean_absolute_difference_as_percent_of_the_mean_size": 24.9, "mean_absolute_difference_in_changes_between_members_as_percent_of_their_mean_size": 10.9}, "optB88-vdW against r²SCAN+rVV10": {"on_each_member's_sign": {"agree": 1, "disagree": 0, "too_close_to_tell": 2}, "on_each_pair's_order": {"agree": 3, "disagree": 0}, "mean_difference": 0.5, "mean_absolute_difference_as_percent_of_the_mean_size": 57.5, "mean_absolute_difference_in_changes_between_members_as_percent_of_their_mean_size": 30.1}}}]}